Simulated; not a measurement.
{"material": "P2₁/m NbSe₃(10-1) on Pnma Pt₃Ge₂(100)", "family": "joints between two conductors", "design": {"substrate": "Pt3Ge2", "film": "NbSe3", "fit": 1}, "method": "One abrupt interface between two stoichiometric slabs in vacuum, at 0 K, with the film strained to the substrate. Indices are on the axes of each space group's standard setting. Each crystal was relaxed beforehand in r²SCAN+rVV10 in VASP. The learned potential PET-MAD ranked its faces and endings, and with D3 chose the arrangement, and but for magnetic metals and some other magnets set the film's thinning and inner displacements and each slab's far face, which DFT holds as they are. r²SCAN+rVV10 in our DFT code (PAW, 480 eV, dipole correction) relaxed up to 6 Å on each side of the interface, and the same atoms of each slab alone, for up to three pairs of endings. The values are those of the pair with the highest work of separation less the cost of its two cuts, which is the potential's less what the bare slabs gain in DFT.", "check_against_measurements": {"summary": "The works were compared with published values for 30 pairs. The 6 pairs of solid elements, whose values rest on estimated surface energies, were 0.27 J/m² off (root mean square), but the 24 of a metal on a carbide, nitride or boride, mostly measured as liquid drops and then raised by 28% (the median by which the solid metals' calculated surface energies exceed their liquids' measured surface tensions), were 1.3 J/m² too high on average, and their differences hardly beat predicting none (1.15 against 1.26 J/m²). The work functions of 41 faces, nearly all of elements, were 0.31 eV off, and 0.11 eV too low on average. Works between other compounds, and the distance, are unchecked. About a fifth of the library was added after this comparison: most of its magnets, ordered alloys and semimetals, every crystal of over 24 atoms, and those with Pr, Nd or a noble gas.", "properties": {"work of separation": {"bar": "missed, with an error in a change of 1.18 J/m², against a bar of 0.45 and 1.44 for predicting no change", "least_change_taken_as_resolved": "1.45 J/m²"}, "contact potential": {"bar": "missed, with an error in a change of 0.41 eV, against a bar of 0.30 and 0.82 for predicting no change", "least_change_taken_as_resolved": "0.45 eV"}}}, "warnings": ["Only those faces of Pt₃Ge₂ that have small cells were tried, so it may have one of lower energy.", "Nothing tests how far the two crystals would react in time, or whether this interface could be grown. Other faces, endings or oxygen contents can give very different values."], "substrate": {"formula": "Pt3Ge2", "space_group": "Pnma", "lattice_lengths_A": [12.284, 7.568, 6.879], "face": "(100)", "cells_in_the_ending": 1, "outer_planes_before_relaxing": "Pt₄, Ge₄ at 1.1 Å, Pt₄ at 2.2 Å", "on_the_relaxed_bare_face": "each element's outermost atom lies at a depth of 0.0 Å for Pt and 0.7 Å for Ge", "bare_work_function_eV": 5.04}, "film": {"formula": "NbSe3", "space_group": "P2_1/m", "lattice_lengths_A": [10.082, 3.496, 15.575], "face": "(10-1)", "cells_in_the_ending": 1, "outer_planes_before_relaxing": "Se, Se₄ at 0.9 Å, Se at 1.5 Å, Nb₂ at 2.1 Å", "on_the_relaxed_bare_face": "each element's outermost atom lies at a depth of 0.0 Å for Se and 2.0 Å for Nb", "note": "The lattice lengths are the unstrained crystal's, and the bare levels the strained film's.", "bare_work_function_eV": 4.76}, "fit": "2 cells of NbSe₃(10-1) on 2 of Pt₃Ge₂(100), with [010] along [001], in 104.1 Å² and 176 atoms; the film is strained by −1.6% and −3.7% in the plane and +2.0% along its normal", "values": {"work_of_separation_J_per_m2": 1.1, "shortest_distance_across_A": 2.52, "contact_potential_eV": -0.28}, "standard_errors": {}, "definitions": {"work_of_separation_J_per_m2": "The energy to part the interface into two relaxed slabs, with the film still strained.", "shortest_distance_across_A": "The shortest distance between an atom of the substrate and one of the film.", "contact_potential_eV": "The film's work function less the substrate's, on the bare faces that join."}, "search": ["the learned potential PET-MAD, with D3's dispersion, relaxed 32 placings of 2 pairs of endings, and has a work of separation of 1.26 J/m² for this one", "Pt₃Ge₂ ends, before relaxing and in one cell of its face, in Pt₄, Ge₄ at 1.1 Å, Pt₄ at 2.2 Å", "NbSe₃ ends, before relaxing and in one cell of its face, in Se, Se₄ at 0.9 Å, Se at 1.5 Å, Nb₂ at 2.1 Å"], "other_endings": ["in the same DFT with Pt₃Ge₂ ending in Pt₂, Ge₄ at 0.4 Å, Pt₂ at 0.8 Å, Pt₄ at 2.4 Å, which ranks 0.24 J/m² behind: contact potential −0.31 eV and work of separation 0.85 J/m², with a bare work function of 5.07 eV for Pt₃Ge₂ and Se–Pt nearest across (its joined cell's furthest atom, of Ge, moved 0.28 Å)"], "bonding": "shortest distance across 2.52 Å (Se–Pt, the film's atom first); contacts within 1.17 times their covalent radii and 0.7 Å of both atoms' shortest: Se–Pt 6.7 per nm² at 2.52–2.99 Å", "structure": {"cell_A": [[6.879, 0.0, 0.0], [0.0, 15.137, 0.0], [0.0, 0.0, 43.2]], "symbols": "Pt Pt Ge Ge Ge Ge Pt Pt Pt Pt Pt Pt Ge Ge Ge Ge Pt Pt Pt Pt Pt Pt Ge Ge Ge Ge Pt Pt Pt Pt Pt Pt Ge Ge Ge Ge Pt Pt Pt Pt Pt Pt Ge Ge Ge Ge Pt Pt Pt Pt Pt Pt Ge Ge Ge Ge Pt Pt Pt Pt Pt Pt Ge Ge Ge Ge Pt Pt Pt Pt Pt Pt Ge Ge Ge Ge Pt Pt Pt Pt Se Se Se Se Se Se Nb Nb Nb Se Se Se Se Se Se Nb Nb Nb Se Se Se Se Se Se Se Se Se Se Se Se Nb Nb Nb Se Se Se Se Se Se Nb Nb Nb Se Se Se Se Se Se Se Se Se Se Se Se Nb Nb Nb Se Se Se Se Se Se Nb Nb Nb Se Se Se Se Se Se Se Se Se Se Se Se Nb Nb Nb Se Se Se Se Se Se Nb Nb Nb Se Se Se Se Se Se", "substrate_atoms": 80, "positions_from_the_learned_potential_A": [[5.72, 1.89, 6.69], [2.88, 1.89, 6.69], [0.86, 3.5, 6.98], [0.86, 0.27, 6.97], [4.29, 4.02, 7.09], [4.3, 7.33, 7.09], [6.3, 5.67, 7.33], [2.31, 5.67, 7.36], [6.03, 0.4, 8.97], [6.02, 3.38, 8.97], [2.56, 0.42, 8.99], [2.56, 3.36, 8.99], [6.03, 5.67, 9.91], [2.57, 5.68, 9.95], [4.31, 1.89, 10.15], [0.83, 1.89, 10.19], [4.31, 7.11, 11.18], [4.31, 4.24, 11.18], [0.84, 7.12, 11.2], [0.85, 4.23, 11.2], [4.47, 1.9, 12.65], [0.69, 1.9, 12.68], [2.58, 3.64, 13.07], [2.58, 0.13, 13.06], [6.02, 3.97, 13.13], [6.02, 7.42, 13.18], [4.13, 5.69, 13.58], [1.02, 5.69, 13.6], [4.28, 0.47, 15.0], [4.28, 3.33, 15.02], [0.88, 0.46, 15.01], [0.88, 3.34, 15.03], [4.29, 5.61, 16.16], [0.87, 5.61, 16.18], [6.02, 1.89, 16.17], [2.58, 1.89, 16.23], [6.01, 7.05, 17.16], [6.01, 4.11, 17.21], [2.59, 7.06, 17.19], [2.59, 4.12, 17.24], [5.72, 9.46, 6.69], [2.88, 9.46, 6.69], [0.86, 11.07, 6.98], [0.86, 7.84, 6.97], [4.29, 11.59, 7.09], [4.3, 14.9, 7.09], [6.3, 13.24, 7.33], [2.31, 13.24, 7.36], [6.03, 7.97, 8.97], [6.02, 10.94, 8.97], [2.56, 7.99, 8.99], [2.56, 10.93, 8.99], [6.03, 13.24, 9.91], [2.57, 13.24, 9.95], [4.31, 9.46, 10.15], [0.83, 9.46, 10.19], [4.31, 14.68, 11.18], [4.31, 11.8, 11.18], [0.84, 14.69, 11.2], [0.85, 11.8, 11.2], [4.47, 9.46, 12.7], [0.68, 9.46, 12.73], [2.58, 11.18, 13.14], [2.58, 7.74, 13.11], [6.02, 11.5, 13.19], [6.02, 14.95, 13.14], [4.14, 13.23, 13.61], [1.01, 13.22, 13.62], [4.28, 8.01, 15.09], [4.28, 10.88, 15.13], [0.88, 8.01, 15.1], [0.87, 10.88, 15.14], [4.29, 13.22, 16.17], [0.87, 13.2, 16.2], [6.02, 9.44, 16.37], [2.58, 9.45, 16.43], [6.02, 14.69, 17.09], [6.0, 11.77, 17.3], [2.58, 14.69, 17.13], [2.6, 11.77, 17.33], [2.58, 5.19, 36.51], [4.3, 14.89, 35.74], [4.3, 12.3, 35.69], [4.3, 2.58, 35.59], [4.3, 9.79, 35.42], [2.58, 6.99, 34.93], [4.3, 5.05, 34.5], [2.58, 1.08, 34.26], [2.58, 11.18, 34.01], [2.58, 13.7, 33.05], [2.58, 3.68, 33.08], [2.58, 8.78, 32.76], [4.3, 1.05, 32.27], [4.3, 6.16, 31.96], [4.3, 11.26, 31.98], [4.3, 13.77, 31.04], [4.3, 8.74, 30.77], [2.58, 4.79, 30.54], [4.3, 2.86, 30.12], [2.58, 0.01, 29.61], [2.58, 7.23, 29.42], [2.58, 12.7, 29.32], [2.58, 10.05, 29.29], [4.3, 4.64, 28.53], [2.58, 1.93, 26.84], [4.3, 11.64, 26.08], [4.3, 9.0, 26.05], [4.3, 14.47, 25.95], [4.3, 6.55, 25.75], [2.58, 3.71, 25.24], [4.3, 1.78, 24.84], [2.58, 12.96, 24.59], [2.58, 7.93, 24.32], [2.58, 10.44, 23.37], [2.58, 0.41, 23.42], [2.58, 5.52, 23.08], [4.3, 12.91, 22.59], [4.31, 2.88, 22.27], [4.31, 8.01, 22.3], [4.31, 10.54, 21.33], [4.31, 5.47, 21.1], [2.58, 1.46, 20.88], [4.31, 14.64, 20.59], [2.58, 11.99, 19.83], [2.58, 3.92, 19.74], [2.58, 9.41, 19.73], [2.58, 6.86, 19.66], [4.32, 1.23, 18.85], [6.02, 5.19, 36.51], [0.86, 14.89, 35.74], [0.86, 12.3, 35.69], [0.86, 2.58, 35.59], [0.86, 9.79, 35.42], [6.02, 6.99, 34.93], [0.86, 5.05, 34.5], [6.02, 1.08, 34.26], [6.02, 11.18, 34.01], [6.02, 13.7, 33.05], [6.02, 3.68, 33.08], [6.02, 8.78, 32.76], [0.86, 1.05, 32.27], [0.86, 6.16, 31.96], [0.86, 11.26, 31.98], [0.86, 13.77, 31.04], [0.86, 8.74, 30.77], [6.02, 4.79, 30.54], [0.86, 2.86, 30.12], [6.02, 0.01, 29.61], [6.02, 7.23, 29.42], [6.02, 12.7, 29.32], [6.02, 10.05, 29.29], [0.86, 4.64, 28.53], [6.02, 1.93, 26.84], [0.86, 11.64, 26.08], [0.86, 9.0, 26.05], [0.86, 14.47, 25.95], [0.86, 6.55, 25.75], [6.02, 3.71, 25.24], [0.86, 1.78, 24.84], [6.02, 12.96, 24.59], [6.02, 7.93, 24.32], [6.02, 10.44, 23.37], [6.02, 0.41, 23.43], [6.02, 5.51, 23.09], [0.86, 12.91, 22.59], [0.87, 2.88, 22.28], [0.86, 8.01, 22.3], [0.85, 10.54, 21.33], [0.86, 5.47, 21.1], [6.03, 1.46, 20.89], [0.87, 14.63, 20.59], [6.02, 11.99, 19.82], [6.02, 3.92, 19.73], [6.02, 9.41, 19.71], [6.02, 6.86, 19.64], [0.87, 1.23, 18.85]], "relaxed_positions_A": [[5.72, 1.89, 6.69], [2.88, 1.89, 6.69], [0.86, 3.5, 6.98], [0.86, 0.27, 6.97], [4.29, 4.02, 7.09], [4.3, 7.33, 7.09], [6.3, 5.67, 7.33], [2.31, 5.67, 7.36], [6.03, 0.4, 8.97], [6.02, 3.38, 8.97], [2.56, 0.42, 8.99], [2.56, 3.36, 8.99], [6.03, 5.67, 9.91], [2.57, 5.68, 9.95], [4.31, 1.89, 10.15], [0.83, 1.89, 10.19], [4.31, 7.11, 11.18], [4.31, 4.24, 11.18], [0.84, 7.12, 11.2], [0.85, 4.23, 11.2], [4.49, 1.89, 12.65], [0.65, 1.89, 12.67], [2.58, 3.62, 13.06], [2.58, 0.14, 13.07], [6.01, 3.98, 13.14], [6.02, 7.4, 13.2], [4.1, 5.7, 13.55], [1.05, 5.69, 13.57], [4.29, 0.47, 14.98], [4.3, 3.33, 14.99], [0.87, 0.47, 14.99], [0.86, 3.33, 14.99], [4.28, 5.62, 16.14], [0.87, 5.62, 16.14], [6.02, 1.89, 16.21], [2.58, 1.89, 16.24], [6.01, 7.07, 17.14], [6.01, 4.14, 17.18], [2.58, 7.09, 17.15], [2.58, 4.13, 17.19], [5.72, 9.46, 6.69], [2.88, 9.46, 6.69], [0.86, 11.07, 6.98], [0.86, 7.84, 6.97], [4.29, 11.59, 7.09], [4.3, 14.9, 7.09], [6.3, 13.24, 7.33], [2.31, 13.24, 7.36], [6.03, 7.97, 8.97], [6.02, 10.94, 8.97], [2.56, 7.99, 8.99], [2.56, 10.93, 8.99], [6.03, 13.24, 9.91], [2.57, 13.24, 9.95], [4.31, 9.46, 10.15], [0.83, 9.46, 10.19], [4.31, 14.68, 11.18], [4.31, 11.8, 11.18], [0.84, 14.69, 11.2], [0.85, 11.8, 11.2], [4.49, 9.47, 12.7], [0.66, 9.47, 12.72], [2.58, 11.18, 13.14], [2.58, 7.76, 13.13], [6.02, 11.52, 13.22], [6.02, 14.93, 13.15], [4.11, 13.22, 13.58], [1.04, 13.22, 13.6], [4.3, 8.03, 15.06], [4.29, 10.87, 15.1], [0.86, 8.03, 15.07], [0.86, 10.86, 15.11], [4.28, 13.21, 16.14], [0.88, 13.2, 16.16], [6.01, 9.46, 16.44], [2.58, 9.47, 16.47], [6.01, 14.66, 17.06], [6.01, 11.81, 17.28], [2.58, 14.69, 17.1], [2.58, 11.8, 17.3], [2.58, 5.18, 36.56], [4.3, 14.88, 35.8], [4.3, 12.29, 35.75], [4.3, 2.57, 35.65], [4.3, 9.78, 35.47], [2.58, 6.98, 34.98], [4.3, 5.04, 34.56], [2.58, 1.07, 34.32], [2.58, 11.17, 34.07], [2.58, 13.68, 33.11], [2.58, 3.67, 33.13], [2.58, 8.76, 32.82], [4.3, 1.03, 32.32], [4.3, 6.15, 32.02], [4.3, 11.25, 32.04], [4.3, 13.76, 31.1], [4.3, 8.73, 30.83], [2.58, 4.78, 30.59], [4.3, 2.85, 30.17], [2.58, -0.0, 29.67], [2.58, 7.22, 29.47], [2.58, 12.69, 29.38], [2.58, 10.04, 29.34], [4.3, 4.63, 28.58], [2.58, 1.92, 26.9], [4.3, 11.63, 26.13], [4.3, 8.99, 26.1], [4.3, 14.45, 26.0], [4.3, 6.54, 25.81], [2.58, 3.69, 25.3], [4.3, 1.77, 24.89], [2.58, 12.95, 24.65], [2.58, 7.92, 24.38], [2.58, 10.44, 23.43], [2.58, 0.39, 23.46], [2.58, 5.5, 23.14], [4.3, 12.9, 22.65], [4.3, 2.86, 22.32], [4.3, 7.99, 22.35], [4.3, 10.53, 21.4], [4.3, 5.45, 21.15], [2.58, 1.45, 20.91], [4.3, 14.64, 20.58], [2.58, 11.93, 19.9], [2.58, 3.93, 19.74], [2.58, 9.38, 19.78], [2.58, 6.83, 19.66], [4.3, 1.25, 18.88], [6.02, 5.18, 36.56], [0.86, 14.88, 35.8], [0.86, 12.29, 35.75], [0.86, 2.57, 35.65], [0.86, 9.78, 35.47], [6.02, 6.98, 34.98], [0.86, 5.04, 34.56], [6.02, 1.07, 34.32], [6.02, 11.17, 34.07], [6.02, 13.68, 33.11], [6.02, 3.67, 33.13], [6.02, 8.76, 32.82], [0.86, 1.03, 32.32], [0.86, 6.15, 32.02], [0.86, 11.25, 32.04], [0.86, 13.76, 31.1], [0.86, 8.73, 30.83], [6.02, 4.78, 30.59], [0.86, 2.85, 30.17], [6.02, -0.0, 29.67], [6.02, 7.22, 29.47], [6.02, 12.69, 29.38], [6.02, 10.04, 29.34], [0.86, 4.63, 28.58], [6.02, 1.92, 26.9], [0.86, 11.63, 26.13], [0.86, 8.99, 26.1], [0.86, 14.45, 26.0], [0.86, 6.54, 25.81], [6.02, 3.69, 25.3], [0.86, 1.77, 24.89], [6.02, 12.95, 24.65], [6.02, 7.92, 24.38], [6.02, 10.44, 23.43], [6.02, 0.39, 23.46], [6.02, 5.51, 23.13], [0.86, 12.9, 22.65], [0.86, 2.86, 22.32], [0.86, 7.99, 22.35], [0.86, 10.53, 21.4], [0.87, 5.45, 21.15], [6.02, 1.45, 20.91], [0.86, 14.64, 20.58], [6.02, 11.94, 19.89], [6.02, 3.93, 19.74], [6.02, 9.39, 19.78], [6.02, 6.84, 19.66], [0.86, 1.24, 18.88]], "largest_force_eV_per_A": 0.023}, "run_times": ["structure search with the learned potential PET-MAD and D3 (176 atoms): 372 s on 16 vCPUs (AMD EPYC).", "r²SCAN+rVV10 relaxation of a slab in our DFT code, 5 runs (80 to 176 atoms): 91 to 885 s each on 16 vCPUs (AMD EPYC, Intel Xeon).", "r²SCAN+rVV10 single point of a slab in our DFT code, 2 runs (176 atoms): 163 to 457 s each on 60 vCPUs (AMD EPYC, Intel Xeon).", "r²SCAN+rVV10 single point of a slab in our DFT code, 3 runs (80 to 96 atoms): 96 to 176 s each on 16 vCPUs (AMD EPYC, Intel Xeon)."]}